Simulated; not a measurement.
{"formula": "Ni7Ir3Si4", "space_group": "C2/m", "property": "relaxed structure and formation energy", "method": {"name": "r²SCAN", "program": "dft", "known_error": "On alloys and other crystals with few anions or none in our tests, it missed measured formation enthalpies by 0.05 eV per atom and volumes by 1.5% on average. Its competing phases and elements may have used any of our builds. Put on one zero, their energies agreed within 0.13 meV per atom in nine of ten, but about one magnetic run in fifty ended in another state."}, "notes": ["A learned potential took the relaxation's first steps, and DFT finished it. No distortion of lower symmetry was looked for, except any that an order of spins or orbitals brings, so the crystal may be unstable against one.", "The values with spin–orbit coupling rest on a further run, with no atom moved. All the others leave it out.", "The hull is built from a list of measured and predicted phases of these elements, in the same method. Most of those were relaxed by a learned potential and then loosely by DFT, which in a few left the potential's cell as it was.", "In our tests the cohesive energies of 22 transition metals missed by 0.4 eV per atom on average, and a compound carries its elements' errors in proportion.", "The states at the Fermi level are averaged over about 0.1 eV.", "A label such as Ni1 counts that element's sites, in the structure's order.", "The formation energy is relative to ferromagnetic fcc Ni, fcc Ir and diamond Si.", "Our list of phases has no other structure of this formula, so none was compared."], "values": {"formation_energy_eV_per_atom": -0.399, "energy_above_hull_meV_per_atom": 101, "cohesive_energy_eV_per_atom": 5.59, "band_gap_eV": 0.0, "states_at_fermi_level_per_eV_per_atom": 0.57, "unenhanced_sommerfeld_coefficient_mJ_per_K2_per_mol_of_atoms": 1.35, "density_g_per_cm3": 11.26, "volume_Å3_per_atom": 11.58, "magnetic_order": "none", "formation_energy_with_spin_orbit_eV_per_atom": -0.393, "band_gap_with_spin_orbit_eV": 0.0, "states_at_fermi_level_with_spin_orbit_per_eV_per_atom": 0.57, "dimensions_of_bonding": 3, "is_polar": false, "nearest_neighbours_Å": {"Ni–Si": 2.27, "Ni–Ni": 2.39, "Ir–Si": 2.47}, "neighbours": {"Ni1": "4 Si (2 at 2.31 and 2 at 2.97 Å), 6 Ni (4 at 2.51 and 2 at 2.90 Å) and 4 Ir at 2.72 Å", "Ni2": "4 Si (2 at 2.31, 1 at 2.39 and 1 at 2.41 Å), 6 Ni (5 at 2.39 to 2.51 and 1 at 2.90 Å) and 2 Ir at 2.61 and 2.69 Å [anticuboctahedron]", "Ni3": "4 Si (2 at 2.27, 1 at 2.30 and 1 at 2.40 Å), 1 Ni at 2.52 Å and 5 Ir (1 at 2.65, 2 at 2.66 and 2 at 2.74 Å)", "Ni4": "6 Ni (2 at 2.39, 3 at 2.51 and 1 at 2.52 Å), 3 Si (2 at 2.40 and 1 at 2.45 Å) and 2 Ir at 2.48 and 2.52 Å", "Ir1": "6 Si (2 at 2.58 and 4 at 2.69 Å), 6 Ni (2 at 2.69 and 4 at 2.74 Å) and 2 Ir at 2.76 Å", "Ir2": "4 Si (2 at 2.47 and 2 at 2.67 Å), 8 Ni at 2.48 to 2.72 Å and 1 Ir at 2.76 Å", "Si1": "7 Ni at 2.27 to 2.41 Å and 3 Ir (1 at 2.58 and 2 at 2.67 Å)", "Si2": "6 Ni (5 at 2.30 to 2.45 and 1 at 2.97 Å) and 4 Ir (2 at 2.47 and 2 at 2.69 Å)"}, "shortest_distances_of_other_pairs_Å": {"Si–Si": 3.36}, "lowest_mixture_of_other_formulas": [{"formula": "NiIrSi", "space_group": "F-43m", "share_of_atoms": 0.571, "formation_energy_eV_per_atom": -0.581, "structure_is_from": "OQMD"}, {"formula": "Ni3Si", "space_group": "Pm-3m", "share_of_atoms": 0.381, "formation_energy_eV_per_atom": -0.437, "structure_is_from": "the Materials Project"}, {"formula": "NiIr", "space_group": "I4_1/amd", "share_of_atoms": 0.048, "formation_energy_eV_per_atom": -0.021, "structure_is_from": "Alexandria"}], "energy_above_that_mixture_meV_per_atom": 101}, "structure": {"cell": {"a": 12.358, "b": 3.848, "c": 9.206, "beta": 132.21}, "sites": [["Ni", "2a", 0, 0, 0], ["Ni", "4i", 0.1731, 0, 0.8925], ["Ni", "4i", 0.3488, 0, 0.513], ["Ni", "4i", 0.447, 0, 0.1187], ["Ir", "2c", 0, 0, 0.5], ["Ir", "4i", 0.3015, 0, 0.7547], ["Si", "4i", 0.0889, 0, 0.3145], ["Si", "4i", 0.3205, 0, 0.2396]], "relaxed_in": "r²SCAN", "before_relaxation": {"source": "a calculated one from the Alexandria database", "space_group": "C2/m", "cell": {"a": 12.467, "b": 3.888, "c": 9.294, "beta": 132.1}, "sites": [["Ni", "2a", 0, 0, 0], ["Ni", "4i", 0.173, 0, 0.8928], ["Ni", "4i", 0.3497, 0, 0.5134], ["Ni", "4i", 0.4472, 0, 0.1188], ["Ir", "2c", 0, 0, 0.5], ["Ir", "4i", 0.3007, 0, 0.7541], ["Si", "4i", 0.0893, 0, 0.3142], ["Si", "4i", 0.3216, 0, 0.2404]]}}, "notes_on_the_results": {"notes": ["No lower state came from starting with parallel or opposed spins."]}, "run_times": {"relaxation_and_ground_state": ["The learned potential PET-OMat, first guess at the structure, which DFT may not use (14 atoms): 7 s on 4 vCPUs (AMD EPYC).", "r²SCAN single point, 6 runs (14 atoms): from 28 s (225 k-points, light settings) to 41 s (72 k-points, spin-polarised) on 4 vCPUs, summing to 3.5 min.", "r²SCAN single point, 10 runs: from 16 s (14 atoms, 225 k-points, spin-polarised, light settings) to 64 s (28 atoms, 120 k-points, spin-polarised, light settings) on 16 vCPUs (Intel Xeon), summing to 5.8 min.", "r²SCAN relaxation (14 atoms, 240 k-points, 6 steps): 19 s on 16 vCPUs (Intel Xeon).", "r²SCAN single point with band energies (14 atoms, 300 k-points, bands at 368 k-points): 36 s on 16 vCPUs (Intel Xeon).", "r²SCAN single point with density of states (14 atoms, 144 k-points, 1,152-point k-mesh for the density of states): 20 s on 16 vCPUs (Intel Xeon).", "r²SCAN+SOC single point with density of states (14 atoms, 144 k-points, 1,152-point k-mesh for the density of states): 86 s on 16 vCPUs (Intel Xeon).", "Together these used 2.5 vCPU-hours."]}}